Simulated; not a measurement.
{"formula": "CaZr(SO4)3", "space_group": "R3c", "property": "electronic permittivity and Born charges", "method": {"name": "HSE06 perturbation theory, with the ions held, on the structure from r²SCAN", "program": "dft", "known_error": "In our tests of HSE06 on 19 crystals without moments, the electronic permittivity was typically 2% from the measured one, and at worst 35% too low."}, "notes": ["The indices and the reflectance, at normal incidence, hold well below the gap and above the vibrations, and the polarisability is by Clausius and Mossotti's relation. A single permittivity is a mean over directions, and the single index and the reflectance follow from the mean electronic permittivity. The principal indices are listed lowest first, and the birefringence is their spread.", "Tensors have x along a and y in the plane of a and b, and a Born tensor is that of the atom at its site's listed position, with a row for each direction of the field. An element's sites are numbered in the structure's order.", "The structure's stability wasn't tested in HSE06.", "The remaining notes are on the crystal's structure and ground state.", "The gap in r²SCAN is typically 20 to 30% too narrow, by our tests."], "structure": {"cell": {"a": 8.993, "c": 23.618}, "sites": [["Ca", "6a", 0, 0, -0.0044], ["Zr", "6a", 0, 0, 0.2075], ["S", "18b", 0.0682, 0.3731, 0.2728], ["O", "18b", 0.0283, 0.2073, 0.5582], ["O", "18b", 0.0747, 0.2132, 0.2585], ["O", "18b", 0.0958, 0.4373, 0.6237], ["O", "18b", 0.1906, 0.4527, 0.3218]], "relaxed_in": "r²SCAN", "starting_structure": "a calculated one from the Materials Project"}, "values": {"electronic_permittivity": 2.38, "refractive_index": 1.54, "principal_refractive_indices": [1.538, 1.543, 1.543], "birefringence": 0.005, "reflectance_below_the_gap": 0.045, "electronic_polarisability_Å3_per_formula_unit": 20.7, "electronic_permittivity_tensor": [[2.38, 0, 0], [0, 2.38, 0], [0, 0, 2.37]], "born_charges_e": [{"site": "Ca", "mean": 2.66, "tensor": [[2.73, 0.04, 0], [-0.04, 2.73, 0], [0, 0, 2.51]]}, {"site": "Zr", "mean": 5.73, "tensor": [[5.66, -0.5, 0], [0.5, 5.66, 0], [0, 0, 5.87]]}, {"site": "S", "mean": 4.15, "tensor": [[3.6, 0.1, -0.1], [-0.04, 4.77, 0.97], [-0.39, 1.02, 4.07]]}, {"site": "O1", "mean": -1.41, "tensor": [[-1.34, 0.4, 0.45], [0.34, -1.18, -0.39], [0.32, -0.42, -1.71]]}, {"site": "O2", "mean": -2.08, "tensor": [[-1.2, 0.84, 0.41], [0.92, -3.41, -1.3], [0.56, -1.48, -1.63]]}, {"site": "O3", "mean": -1.49, "tensor": [[-1.13, -0.41, -0.29], [-0.38, -2.22, -0.44], [-0.37, -0.56, -1.11]]}, {"site": "O4", "mean": -1.96, "tensor": [[-1.21, -0.56, -0.64], [-0.66, -2.27, -1.52], [-0.68, -1.35, -2.41]]}]}, "ground_state": {"method": "r²SCAN", "program": "dft", "energy_above_hull_meV_per_atom": 2, "magnetic_order": "none"}, "run_times": {"this_property": ["HSE06 single point (34 atoms, 9 k-points): 41 s on 16 vCPUs (Intel Xeon).", "HSE06 DFPT permittivity and Born charges with their ground state (34 atoms, 9 k-points, further k-points of its own for the field's response): 71 s on 32 vCPUs (Intel Xeon).", "Together these used 49 vCPU-minutes."]}}